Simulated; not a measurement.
{"formula": "CsTlCo2Br6", "space_group": "C2/c", "property": "magnetic ordering temperature, exchange couplings and magnons", "method": {"name": "r²SCAN+U+rVV10 (U = 2.3 eV on Co) fit to collinear orders' energies, with a classical Monte Carlo", "program": "The DFT code and UppASD 6.0.2", "known_error": "On oxides and fluorides with a U it was mostly too low, and came within a quarter of the measured ordering temperature for 7 of 9 in our first test but only 1 of 11 in a second, where it gave 0.1 to 2 times the measured one, and it was far too high for a ferromagnetic iodide."}, "notes": ["These values belong to the calculated collinear order, which may well not be the real one, and another order would have others.", "The couplings are from the energies of collinear orders, with the relaxed crystal held. 22 runs were made, in cells of up to 40 atoms. The k-meshes have 9 to 18 points.", "The Curie–Weiss temperature is much rougher than an ordering temperature, and can have the wrong sign where couplings compete.", "A coupling's neighbours are the number of such pairs that an atom of its first site has, on average.", "With the same couplings, quantum spins S would have mean-field and Curie–Weiss temperatures (S + 1)/S times as large as these classical ones.", "With a U the couplings and magnons may still be too strong. Classical spins order too low, which can hide that in the temperature.", "The values leave out spin–orbit coupling.", "The remaining notes are on the crystal's structure and ground state.", "In our tests on five chlorides and bromides, the gap in r²SCAN with a U was up to 1.5 eV too narrow.", "r²SCAN+U+rVV10 can choose the wrong magnetic order, or give one to a crystal that really has none."], "caution": "Some of these results are doubtful; see the notes after them.", "structure": {"cell": {"a": 14.599, "b": 12.797, "c": 7.573, "beta": 108.1}, "sites": [["Cs", "4e", 0, 0.2066, 0.25], ["Tl", "4e", 0, 0.6445, 0.25], ["Co", "8f", 0.2164, 0.0779, 0.7496], ["Br", "8f", 0.1139, 0.4469, 0.1582], ["Br", "8f", 0.131, 0.0315, -0.023], ["Br", "8f", 0.1919, 0.2594, 0.6894]], "relaxed_in": "r²SCAN+U+rVV10 (U = 2.3 eV on Co)", "starting_structure": "a calculated one from the Alexandria database"}, "values": {"neel_temperature_K": 7.7, "mean_field_temperature_K": 44, "curie_weiss_temperature_K": -48, "model_keeps_the_order": null, "magnon_bandwidth_meV": null, "mean_spins_with_what_they_induce_μB": {"Co": 3.0}, "chief_couplings": [{"pair": "Co–Co", "distance_Å": 4.28, "neighbours": 2, "spins": "opposed", "J_meV": -5.46}, {"pair": "Co–Co", "distance_Å": 5.7, "neighbours": 1, "spins": "opposed", "J_meV": -0.13}, {"pair": "Co–Co", "distance_Å": 6.32, "neighbours": 1, "spins": "parallel", "J_meV": -0.07}, {"pair": "Co–Co", "distance_Å": 7.57, "neighbours": 2, "spins": "parallel", "J_meV": -0.12}, {"pair": "Co–Co", "distance_Å": 8.21, "neighbours": 1, "spins": "opposed", "J_meV": -0.67}, {"pair": "Co–Co", "distance_Å": 8.21, "neighbours": 1, "spins": "parallel", "J_meV": -0.12}, {"pair": "Co–Co", "distance_Å": 8.28, "neighbours": 1, "spins": "parallel", "J_meV": -0.15}, {"pair": "Co–Co", "distance_Å": 8.55, "neighbours": 1, "spins": "opposed", "J_meV": -0.12}]}, "ground_state": {"method": "r²SCAN+U+rVV10", "program": "dft", "energy_above_hull_meV_per_atom": 60, "magnetic_order": "antiferromagnetic"}, "notes_on_the_results": {"notes": ["They are fitted to E = −Σ J e·e over pairs of unit vectors, so a positive J favours parallel spins. There are 12 couplings, out to 8.6 Å, which take in those of longer bonds. Of the couplings, 4 are too small to tell from none, and taken as none. The fit misses the energies by 0.05 meV per spin, where those energies span 12 meV per spin.", "All of one atom's couplings add up to: Co +11.3 meV. In such a sum each counts as positive where it favours this order. In the model, parallel spins lie 12 meV per spin above this order, with the structure held.", "Cooled in UppASD, the model ends in a spiral or canted state, 0.03 meV per spin below this order. That gain is 0.5% of the cooled state's energy. In that state the Co–Co pairs at 8.21 Å that are parallel in this order have a mean cosine of −0.73, and the Co–Co pairs at 8.55 Å that are opposed in this order have a mean cosine of +0.73. The gain is under twice what the fit misses its own energies by, so it doesn't show which state is really lower.", "In a classical Monte Carlo (UppASD) the cooled state orders at 7.7 K, against 44 K in mean field. That state isn't the collinear order that was calculated, but is nearly level with it and has no net moment either, so its temperatures are taken for the crystal's. In one direction its order has next to no stiffness, since its layers or chains are hardly coupled or since couplings cancel, and a lone layer or chain of such spins never quite orders. So the Monte Carlo's figure is only an estimate: the temperature at which the order spreads across the finite sample that was simulated, or across one of its layers. Whether and where the real crystal orders would depend on its anisotropy and on quantum fluctuations, which are left out.", "The remaining notes are on the crystal's structure and ground state.", "The crystal's relaxation moved far from the starting structure."]}, "run_times": {"this_property": ["r²SCAN+U+rVV10 single point, 22 runs (spin-polarised): from 12 s to 70 s (both of those: 40 atoms, 12 k-points) on 16 vCPUs, summing to 12 min.", "UppASD, classical Heisenberg Monte Carlo temperature scan with the model's ground state (4 spins and 20 couplings per cell, supercells of some thousands of spins): 25 s on 16 vCPUs (AMD EPYC).", "Together these used 3.4 vCPU-hours."]}}